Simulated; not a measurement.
{"formula": "TiNbPdCu", "space_group": "P4mm", "property": "Bader charges", "method": {"name": "r²SCAN, with Bader's analysis of the density", "program": "our DFT code", "known_error": "In our tests on over 100 crystals, our DFT code's and VASP's mean charges of an element differed by 0.01 e in the median, and by about 0.3 e at most, in perchlorates, where our DFT code's match a calculation with all the electrons."}, "notes": ["A Bader charge is not an oxidation state: in a salt it's usually smaller, and in an alloy it also counts how the atoms share the space.", "Our own script averages the atoms' charges, and gives any maximum of the density on a bond between two like atoms of a non-metal or metalloid to those atoms.", "Electrons between the atoms, as in an electride, count as an atom's unless the density has a maximum there."], "structure": {"cell": {"a": 3.164, "c": 6.103}, "sites": [["Ti", "1a", 0, 0, 0], ["Nb", "1b", 0.5, 0.5, 0.2935], ["Pd", "1b", 0.5, 0.5, 0.7676], ["Cu", "1a", 0, 0, 0.5317]], "relaxed_in": "r²SCAN", "starting_structure": "a calculated one from the Alexandria database"}, "values": {"mean_charges_e": {"Ti": 1.26, "Nb": 0.2, "Pd": -1.02, "Cu": -0.44}, "mean_basin_volumes_Å3": {"Ti": 10.5, "Nb": 18.2, "Pd": 18.7, "Cu": 13.7}}, "ground_state": {"method": "r²SCAN", "program": "our DFT code", "energy_above_hull_meV_per_atom": 87, "magnetic_order": "none"}, "run_times": {"this_property": ["Our DFT code, r²SCAN single point with Bader charges (4 atoms, 3,388 k-points): 35 s on 4 vCPUs (AMD EPYC)."]}}